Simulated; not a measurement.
{"formula": "Zr6Pd7Al16", "space_group": "Fm-3m", "property": "surface energy and work function", "of": {"face": "(1 0 0)", "terminations": ["4 Al, with Zr at 0.26 Å beneath it as cut", "4 Al, with Zr4Pd3 at 1.49 Å beneath it as cut"]}, "method": {"name": "r²SCAN on a slab", "program": "dft", "known_error": "In our r²SCAN tests, work functions were 0.2 eV too low on average and up to 0.7 (37 faces of 16 crystals), and five elements' mean surface energies within 21% of measurement; compounds' are untested."}, "notes": ["The surface stress is rough: in our test on one face of a metal, it went from 0.8 to 1.9 N/m with the mesh and the thickness.", "The cut breaks 15.7 Al–Al (2.76 Å), 15.7 Pd–Al (2.52 to 2.71 Å), 15.7 Zr–Al (2.92 to 3.18 Å), 5.2 Zr–Pd (3.19 Å) and 5.2 Zr–Zr (3.28 Å) bonds per nm², for the two new faces together.", "The slab's two sides differ, so its energy and stress are their means, and any pair of numbers is in the order of the terminations.", "The slab is bare and stoichiometric. A learned potential (PET-OMat) chose its cut and starting positions, from which r²SCAN relaxed it, with its middle held. A reconstruction may have been missed, and no other thickness was tried."], "values": {"mean_surface_energy_J_per_m2": 1.92, "work_function_eV": [4.37, 4.29], "mean_tensile_surface_stress_averaged_over_directions_N_per_m": 0.6, "outer_atoms_move_out_from_slab_middle_A": [{"Al": -0.05}, {"Al": -0.25}]}, "structure": {"cell": {"a": 12.369}, "sites": [["Zr", "24e", 0.3126, 0, 0], ["Pd", "4a", 0, 0, 0], ["Pd", "24d", 0, 0.25, 0.25], ["Al", "32f", 0.1203, 0.1203, 0.1203], ["Al", "32f", 0.3334, 0.3334, 0.3334]], "relaxed_in": "r²SCAN", "starting_structure": "a calculated one from the Materials Project", "slab": {"atoms": 58, "thickness_A": 12.4, "surface_cell": {"a": 8.75, "b": 8.75, "gamma": 90.0}}}, "ground_state": {"method": "r²SCAN", "program": "dft", "energy_above_hull_meV_per_atom": 0, "magnetic_order": "none"}, "notes_on_the_results": {"notes": ["Another cut of this face gives 1.86 J/m²."]}, "run_times": {"this_property": ["The learned potential PET-OMat, first guess at the structure, which DFT may not use (29 atoms): 8 s on 4 vCPUs (AMD EPYC).", "The learned potential PET-OMat, screening and relaxations of candidate slabs, 4 runs: from 39 s (at most 112 atoms, 1 face) to 3.0 min (at most 200 atoms, 3 faces) on 16 vCPUs, summing to 6.6 min.", "r²SCAN relaxation in a fixed cell, 2 runs (cell with vacuum): 59 s (58 atoms, 25 k-points, 5 steps) and 2.1 min (87 atoms, 15 k-points, 7 steps) on 16 vCPUs (AMD EPYC).", "r²SCAN single point, 2 runs (cell with vacuum): 4 s (58 atoms, 49 k-points) and 6 s (87 atoms, 35 k-points) on one H100 GPU.", "r²SCAN single point, 3 runs (29 atoms): from 3.7 min (525 k-points) to 4.1 min (490 k-points) on 4 vCPUs (Intel Xeon), summing to 12 min.", "r²SCAN relaxation in a fixed cell, 3 runs (cell with vacuum): from 47 s (58 atoms, 25 k-points, 5 steps) to 2.6 min (87 atoms, 15 k-points, 6 steps) on 16 vCPUs (AMD EPYC), summing to 4.3 min.", "r²SCAN single point, 3 runs (cell with vacuum): from 53 s (58 atoms, 49 k-points) to 2.6 min (87 atoms, 35 k-points) on 16 vCPUs, summing to 4.8 min.", "Together these used 5.8 vCPU-hours and 10 s of an H100.", "These runs were for 5 cuts of its faces together."]}}